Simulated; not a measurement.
{"material": "Si₀.₉₃₇₅Sn₀.₀₆₂₅/Si₀.₄₀₆₂₅Ge₀.₅₉₃₇₅ on Si(001)", "family": "junctions of silicon, germanium and tin", "design": {"substrate": "Si", "face": "001", "first": "Si0.9375Sn0.0625", "second": "Si0.40625Ge0.59375"}, "junction": "Si₀.₉₃₇₅Sn₀.₀₆₂₅/Si₀.₄₀₆₂₅Ge₀.₅₉₃₇₅ on Si(001)", "substrate": "Si", "face": "001", "method": "VASP. Each layer is strained to the substrate's lattice and relaxed in r²SCAN+rVV10. Its band edges are HSE06's, plus the shift that spin–orbit coupling gives the valence edge in r²SCAN. A superlattice of the two, relaxed in r²SCAN, lines them up. An alloy's conduction edge is the centre of its lowest unfolded valley. Its valence edge comes from the centre of its cell's three top levels, split again by the standard three-band formula, with its parents' calculated splitting under this strain and the cell's own strength of spin–orbit coupling.", "check_against_measurements": {"summary": "Against 19 measured junctions on (001), the barrier for holes missed by 0.10 eV on average, which passed narrowly. Most were measured by only one laboratory each, 17 have pure silicon as one side, and only three differ in tin, by up to 10%. The four barriers for electrons all join silicon to alloys with at most 35% germanium, so those in germanium-rich or tin alloys are unchecked, as are junctions of germanium with its tin alloys, the (110) face and the gaps.", "properties": {"barrier for holes": {"bar": "met", "least_change_taken_as_resolved": "0.2 eV"}, "barrier for electrons": {"bar": "missed, with only four measured junctions against the six needed, though those were 0.05 eV off on average", "least_change_taken_as_resolved": "0.2 eV"}}}, "limits": "The atoms are at rest and the interfaces abrupt. Each layer is taken as coherent and uniform, whether or not it could be grown so. This method's gaps are mostly too small, by up to about 0.3 eV in cubic III–V compounds, 0.5 in cubic II–VI ones and 0.9 in ZnO, so it can close a narrow gap that is really open. Against the centre of the top levels in cells of 256 atoms, in r²SCAN without spin–orbit coupling, an alloy's valence edge was mostly within 0.04 eV, but up to 0.12 too low in alloys of very unlike anions, whose highest, partly localised level lay up to 0.18 above it. The small cell also mixes the valleys, so the conduction edge can lie 0.3 eV above the cell's lowest level, and is then uncertain by about 0.1.", "definition": "A barrier is the step in energy that a carrier meets in passing from the first layer into the second, as the mean of the superlattice's two interfaces. For electrons it is the second layer's conduction edge less the first's, and for holes the first layer's valence edge less the second's.", "barriers_eV": {"HSE06": {"electrons": 0.233, "holes": -0.342}, "HSE06 with spin–orbit coupling": {"electrons": 0.233, "holes": -0.366}}, "alignment_as_calculated": "of type II, with electrons in the first layer and holes in the second, whose edges lie 0.48 eV apart", "first_layer": {"material": "Si0.9375Sn0.0625", "cell": "one special quasirandom structure of 32 atoms", "unstrained_a_by_Vegards_law_A": 5.5, "mean_strain_in_plane_percent": -1.24, "strain_along_growth_axis_percent": 0.89, "mean_tensile_stress_in_plane_GPa": -2.2, "mean_bond_lengths_A": {"Si–Si": 2.35, "Si–Sn": 2.513}, "band_gap_eV": {"HSE06": 0.889, "HSE06 with spin–orbit coupling": 0.846}, "HSE06_valleys_above_conduction_edge_eV": {"Δ": [0.0, 0.0, 0.15], "X": [0.14, 0.12, 0.23], "L": [1.04, 1.06, 1.06, 1.04], "Γ": [2.07]}, "splitting_of_top_two_valence_bands_from_its_parents_under_this_strain_eV": 0.062, "small_cells_own_highest_level_above_the_valence_edge_eV": 0.03, "structure_before_relaxing": {"cell_A": [[7.682, 0.0, 0.0], [0.0, 7.682, 0.0], [0.0, 0.0, 11.129]], "symbols": ["Si", "Si", "Si", "Si", "Si", "Si", "Si", "Si", "Si", "Si", "Si", "Si", "Si", "Si", "Si", "Si", "Si", "Si", "Si", "Si", "Si", "Sn", "Si", "Si", "Si", "Si", "Si", "Si", "Si", "Si", "Si", "Sn"], "positions_A": [[0.0, 0.0, 0.696], [1.92, 0.0, 2.087], [1.92, 1.92, 3.478], [0.0, 1.92, 4.869], [0.0, 0.0, 6.26], [1.92, 0.0, 7.651], [1.92, 1.92, 9.043], [0.0, 1.92, 10.434], [0.0, 3.841, 0.696], [1.92, 3.841, 2.087], [1.92, 5.762, 3.478], [0.0, 5.762, 4.869], [0.0, 3.841, 6.26], [1.92, 3.841, 7.651], [1.92, 5.762, 9.043], [0.0, 5.762, 10.434], [3.841, 0.0, 0.696], [5.762, 0.0, 2.087], [5.762, 1.92, 3.478], [3.841, 1.92, 4.869], [3.841, 0.0, 6.26], [5.762, 0.0, 7.651], [5.762, 1.92, 9.043], [3.841, 1.92, 10.434], [3.841, 3.841, 0.696], [5.762, 3.841, 2.087], [5.762, 5.762, 3.478], [3.841, 5.762, 4.869], [3.841, 3.841, 6.26], [5.762, 3.841, 7.651], [5.762, 5.762, 9.043], [3.841, 5.762, 10.434]]}, "structure_after_relaxing": {"cell_A": [[7.682, 0.0, 0.0], [0.0, 7.682, 0.0], [0.0, 0.0, 11.097]], "symbols": ["Si", "Si", "Si", "Si", "Si", "Si", "Si", "Si", "Si", "Si", "Si", "Si", "Si", "Si", "Si", "Si", "Si", "Si", "Si", "Si", "Si", "Sn", "Si", "Si", "Si", "Si", "Si", "Si", "Si", "Si", "Si", "Sn"], "positions_A": [[0.002, 0.002, 0.692], [1.902, 0.019, 2.108], [1.901, 1.94, 3.468], [0.016, 1.938, 4.826], [0.109, 0.015, 6.114], [1.897, 0.024, 7.591], [1.916, 1.925, 9.017], [0.019, 1.939, 10.433], [0.024, 3.839, 0.718], [1.903, 3.825, 2.11], [1.92, 5.743, 3.444], [0.017, 5.739, 4.826], [0.002, 3.817, 6.218], [1.902, 3.822, 7.6], [1.808, 5.765, 8.906], [0.031, 5.742, 10.426], [3.842, 0.115, 0.794], [5.782, 0.019, 2.108], [5.78, 1.921, 3.492], [3.822, 1.939, 4.828], [3.726, -0.001, 6.142], [5.775, 0.021, 7.607], [5.758, 2.033, 9.127], [3.817, 1.944, 10.442], [3.826, 3.732, 0.822], [5.784, 3.824, 2.11], [5.761, 5.762, 3.468], [3.822, 5.741, 4.828], [3.839, 3.839, 6.244], [5.781, 3.81, 7.608], [5.885, 5.638, 9.017], [3.82, 5.748, 10.427]]}}, "second_layer": {"material": "Si0.40625Ge0.59375", "cell": "one special quasirandom structure of 32 atoms", "unstrained_a_by_Vegards_law_A": 5.561, "mean_strain_in_plane_percent": -2.32, "strain_along_growth_axis_percent": 1.48, "mean_tensile_stress_in_plane_GPa": -3.8, "mean_bond_lengths_A": {"Ge–Ge": 2.416, "Si–Ge": 2.373, "Si–Si": 2.342}, "band_gap_eV": {"HSE06": 0.78, "HSE06 with spin–orbit coupling": 0.713}, "HSE06_valleys_above_conduction_edge_eV": {"Δ": [0.0, 0.0, 0.33], "X": [0.15, 0.14, 0.42], "L": [0.51, 0.53, 0.53, 0.53], "Γ": [1.61]}, "splitting_of_top_two_valence_bands_from_its_parents_under_this_strain_eV": 0.105, "small_cells_own_highest_level_above_the_valence_edge_eV": 0.003, "structure_before_relaxing": {"cell_A": [[7.682, 0.0, 0.0], [0.0, 7.682, 0.0], [0.0, 0.0, 11.37]], "symbols": ["Si", "Si", "Ge", "Ge", "Ge", "Si", "Si", "Ge", "Ge", "Ge", "Ge", "Ge", "Ge", "Si", "Ge", "Ge", "Si", "Ge", "Si", "Ge", "Ge", "Si", "Ge", "Si", "Si", "Ge", "Ge", "Si", "Ge", "Ge", "Si", "Si"], "positions_A": [[0.0, 0.0, 0.711], [1.92, 0.0, 2.132], [1.92, 1.92, 3.553], [0.0, 1.92, 4.974], [0.0, 0.0, 6.396], [1.92, 0.0, 7.817], [1.92, 1.92, 9.238], [0.0, 1.92, 10.659], [0.0, 3.841, 0.711], [1.92, 3.841, 2.132], [1.92, 5.762, 3.553], [0.0, 5.762, 4.974], [0.0, 3.841, 6.396], [1.92, 3.841, 7.817], [1.92, 5.762, 9.238], [0.0, 5.762, 10.659], [3.841, 0.0, 0.711], [5.762, 0.0, 2.132], [5.762, 1.92, 3.553], [3.841, 1.92, 4.974], [3.841, 0.0, 6.396], [5.762, 0.0, 7.817], [5.762, 1.92, 9.238], [3.841, 1.92, 10.659], [3.841, 3.841, 0.711], [5.762, 3.841, 2.132], [5.762, 5.762, 3.553], [3.841, 5.762, 4.974], [3.841, 3.841, 6.396], [5.762, 3.841, 7.817], [5.762, 5.762, 9.238], [3.841, 5.762, 10.659]]}, "structure_after_relaxing": {"cell_A": [[7.682, 0.0, 0.0], [0.0, 7.682, 0.0], [0.0, 0.0, 11.286]], "symbols": ["Si", "Si", "Ge", "Ge", "Ge", "Si", "Si", "Ge", "Ge", "Ge", "Ge", "Ge", "Ge", "Si", "Ge", "Ge", "Si", "Ge", "Si", "Ge", "Ge", "Si", "Ge", "Si", "Si", "Ge", "Ge", "Si", "Ge", "Ge", "Si", "Si"], "positions_A": [[0.024, -0.001, 0.719], [1.932, -0.008, 2.062], [1.927, 1.886, 3.486], [-0.023, 1.912, 4.922], [-0.003, 0.004, 6.411], [1.936, 0.024, 7.786], [1.956, 1.916, 9.161], [0.034, 1.887, 10.569], [-0.005, 3.842, 0.695], [1.959, 3.85, 2.084], [1.955, 5.797, 3.511], [0.012, 5.769, 4.946], [0.027, 3.835, 6.382], [1.934, 3.816, 7.79], [1.951, 5.764, 9.164], [-0.022, 5.796, 10.573], [3.818, 0.003, 0.673], [5.752, 0.025, 2.083], [5.753, 1.914, 3.515], [3.862, 1.908, 4.926], [3.843, -0.022, 6.376], [5.745, -0.026, 7.791], [5.728, 1.888, 9.188], [3.81, 1.914, 10.591], [3.845, 3.839, 0.648], [5.722, 3.815, 2.107], [5.728, 5.766, 3.539], [3.829, 5.774, 4.95], [3.814, 3.862, 6.346], [5.75, 3.87, 7.797], [5.732, 5.794, 9.192], [3.86, 5.77, 10.595]]}}, "superlattice_before_relaxing": {"cell_A": [[7.682, 0.0, 0.0], [0.0, 7.682, 0.0], [0.0, 0.0, 33.575]], "symbols": ["Si", "Si", "Si", "Si", "Si", "Si", "Si", "Si", "Si", "Si", "Si", "Si", "Si", "Si", "Si", "Si", "Si", "Si", "Si", "Si", "Si", "Sn", "Si", "Si", "Si", "Si", "Si", "Si", "Si", "Si", "Si", "Sn", "Si", "Si", "Si", "Si", "Si", "Si", "Si", "Si", "Si", "Si", "Si", "Si", "Si", "Si", "Si", "Si", "Si", "Si", "Ge", "Ge", "Ge", "Si", "Si", "Ge", "Ge", "Ge", "Ge", "Ge", "Ge", "Si", "Ge", "Ge", "Si", "Ge", "Si", "Ge", "Ge", "Si", "Ge", "Si", "Si", "Ge", "Ge", "Si", "Ge", "Ge", "Si", "Si", "Si", "Si", "Ge", "Ge", "Ge", "Ge", "Ge", "Ge", "Si", "Ge", "Si", "Ge", "Si", "Ge", "Ge", "Si"], "positions_A": [[0.002, 0.002, 0.692], [1.902, 0.019, 2.108], [1.901, 1.94, 3.468], [0.016, 1.938, 4.826], [0.109, 0.015, 6.114], [1.897, 0.024, 7.591], [1.916, 1.925, 9.017], [0.019, 1.939, 10.433], [0.024, 3.839, 0.718], [1.903, 3.825, 2.11], [1.92, 5.743, 3.444], [0.017, 5.739, 4.826], [0.002, 3.817, 6.218], [1.902, 3.822, 7.6], [1.808, 5.765, 8.906], [0.031, 5.742, 10.426], [3.842, 0.115, 0.794], [5.782, 0.019, 2.108], [5.78, 1.921, 3.492], [3.822, 1.939, 4.828], [3.726, 7.681, 6.142], [5.775, 0.021, 7.607], [5.758, 2.033, 9.127], [3.817, 1.944, 10.442], [3.826, 3.732, 0.822], [5.784, 3.824, 2.11], [5.761, 5.762, 3.468], [3.822, 5.741, 4.828], [3.839, 3.839, 6.244], [5.781, 3.81, 7.608], [5.885, 5.638, 9.017], [3.82, 5.748, 10.427], [0.002, 0.002, 11.789], [1.902, 0.019, 13.205], [1.901, 1.94, 14.565], [0.016, 1.938, 15.923], [0.024, 3.839, 11.815], [1.903, 3.825, 13.208], [1.92, 5.743, 14.541], [0.017, 5.739, 15.924], [3.842, 0.115, 11.892], [5.782, 0.019, 13.205], [5.78, 1.921, 14.59], [3.822, 1.939, 15.925], [3.826, 3.732, 11.92], [5.784, 3.824, 13.207], [5.761, 5.762, 14.565], [3.822, 5.741, 15.926], [0.024, 7.681, 17.365], [1.932, 7.674, 18.708], [1.927, 1.886, 20.133], [7.659, 1.912, 21.568], [7.679, 0.004, 23.057], [1.936, 0.024, 24.432], [1.956, 1.916, 25.808], [0.034, 1.887, 27.215], [7.677, 3.842, 17.341], [1.959, 3.85, 18.73], [1.955, 5.797, 20.157], [0.012, 5.769, 21.592], [0.027, 3.835, 23.028], [1.934, 3.816, 24.437], [1.951, 5.764, 25.81], [7.66, 5.796, 27.22], [3.818, 0.003, 17.32], [5.752, 0.025, 18.729], [5.753, 1.914, 20.161], [3.862, 1.908, 21.573], [3.843, 7.66, 23.022], [5.745, 7.656, 24.437], [5.728, 1.888, 25.834], [3.81, 1.914, 27.238], [3.845, 3.839, 17.294], [5.722, 3.815, 18.753], [5.728, 5.766, 20.185], [3.829, 5.774, 21.596], [3.814, 3.862, 22.992], [5.75, 3.87, 24.443], [5.732, 5.794, 25.839], [3.86, 5.77, 27.241], [0.024, 7.681, 28.651], [1.932, 7.674, 29.994], [1.927, 1.886, 31.419], [7.659, 1.912, 32.854], [7.677, 3.842, 28.627], [1.959, 3.85, 30.016], [1.955, 5.797, 31.443], [0.012, 5.769, 32.878], [3.818, 0.003, 28.606], [5.752, 0.025, 30.015], [5.753, 1.914, 31.447], [3.862, 1.908, 32.859], [3.845, 3.839, 28.58], [5.722, 3.815, 30.039], [5.728, 5.766, 31.471], [3.829, 5.774, 32.882]]}, "superlattice_after_relaxing": {"cell_A": [[7.682, 0.0, 0.0], [0.0, 7.682, 0.0], [0.0, 0.0, 33.575]], "symbols": ["Si", "Si", "Si", "Si", "Si", "Si", "Si", "Si", "Si", "Si", "Si", "Si", "Si", "Si", "Si", "Si", "Si", "Si", "Si", "Si", "Si", "Sn", "Si", "Si", "Si", "Si", "Si", "Si", "Si", "Si", "Si", "Sn", "Si", "Si", "Si", "Si", "Si", "Si", "Si", "Si", "Si", "Si", "Si", "Si", "Si", "Si", "Si", "Si", "Si", "Si", "Ge", "Ge", "Ge", "Si", "Si", "Ge", "Ge", "Ge", "Ge", "Ge", "Ge", "Si", "Ge", "Ge", "Si", "Ge", "Si", "Ge", "Ge", "Si", "Ge", "Si", "Si", "Ge", "Ge", "Si", "Ge", "Ge", "Si", "Si", "Si", "Si", "Ge", "Ge", "Ge", "Ge", "Ge", "Ge", "Si", "Ge", "Si", "Ge", "Si", "Ge", "Ge", "Si"], "positions_A": [[-0.007, 0.002, 0.757], [1.924, -0.005, 2.104], [1.938, 1.954, 3.414], [0.021, 1.946, 4.759], [0.11, 0.033, 6.085], [1.89, 0.03, 7.582], [1.914, 1.928, 9.012], [0.024, 1.945, 10.432], [-0.014, 3.837, 0.726], [1.928, 3.845, 2.038], [1.917, 5.726, 3.438], [0.021, 5.733, 4.829], [0.003, 3.802, 6.198], [1.896, 3.818, 7.592], [1.803, 5.764, 8.893], [0.035, 5.737, 10.423], [3.846, -0.026, 0.746], [5.755, -0.009, 2.119], [5.741, 1.925, 3.461], [3.816, 1.944, 4.829], [3.72, 7.682, 6.138], [5.779, 0.026, 7.598], [5.759, 2.039, 9.129], [3.812, 1.955, 10.439], [3.853, 3.866, 0.701], [5.751, 3.85, 2.098], [5.76, 5.756, 3.491], [3.814, 5.734, 4.833], [3.837, 3.838, 6.248], [5.786, 3.806, 7.599], [5.889, 5.634, 9.01], [3.815, 5.74, 10.422], [0.005, 0.003, 11.775], [1.904, 0.023, 13.19], [1.892, 1.901, 14.605], [-0.002, 1.885, 15.971], [0.037, 3.84, 11.829], [1.896, 3.821, 13.264], [1.925, 5.782, 14.562], [-0.007, 5.799, 15.906], [3.84, 0.121, 11.873], [5.782, 0.025, 13.179], [5.794, 1.91, 14.584], [3.847, 1.91, 15.924], [3.812, 3.73, 11.942], [5.79, 3.82, 13.206], [5.759, 5.775, 14.534], [3.851, 5.773, 15.925], [0.012, 7.665, 17.33], [1.93, 7.673, 18.675], [1.922, 1.883, 20.111], [7.659, 1.911, 21.56], [7.68, 0.005, 23.059], [1.938, 0.026, 24.438], [1.957, 1.916, 25.818], [0.038, 1.887, 27.233], [7.676, 3.859, 17.297], [1.956, 3.85, 18.703], [1.957, 5.799, 20.136], [0.019, 5.768, 21.589], [0.03, 3.833, 23.029], [1.935, 3.813, 24.442], [1.952, 5.764, 25.819], [7.661, 5.797, 27.236], [3.833, 0.002, 17.303], [5.755, 0.011, 18.724], [5.76, 1.917, 20.139], [3.864, 1.908, 21.554], [3.843, 7.663, 23.02], [5.744, 7.656, 24.443], [5.728, 1.886, 25.848], [3.807, 1.913, 27.254], [3.85, 3.839, 17.272], [5.728, 3.828, 18.734], [5.729, 5.763, 20.19], [3.825, 5.774, 21.593], [3.812, 3.859, 22.989], [5.749, 3.87, 24.448], [5.731, 5.795, 25.85], [3.859, 5.77, 27.257], [0.03, 7.682, 28.674], [1.933, 7.672, 30.032], [1.929, 1.89, 31.458], [7.654, 1.911, 32.897], [7.678, 3.842, 28.652], [1.962, 3.853, 30.048], [1.955, 5.795, 31.49], [-0.005, 5.77, 32.918], [3.812, 0.003, 28.626], [5.75, 0.03, 30.03], [5.749, 1.907, 31.479], [3.866, 1.903, 32.915], [3.844, 3.838, 28.6], [5.719, 3.811, 30.067], [5.726, 5.774, 31.486], [3.846, 5.778, 32.927]]}, "run_times": ["r²SCAN+rVV10 relaxation of a strained layer in VASP, 2 runs (32 atoms): 824 to 1,162 s each on 16 vCPUs (AMD EPYC, Intel Xeon).", "r²SCAN and HSE06 levels of a strained layer in VASP, 2 runs (32 atoms): 352 to 2,318 s each on 16 vCPUs (AMD EPYC, Intel Xeon).", "r²SCAN levels of a strained layer, without and with spin–orbit coupling, in VASP, 2 runs (32 atoms): 290 to 654 s each on 16 vCPUs (Intel Xeon).", "r²SCAN relaxation of the superlattice in VASP (96 atoms): 503 s on 60 vCPUs (Intel Xeon)."]}